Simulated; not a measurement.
{"formula": "SnSiSe4", "space_group": "P-42c", "property": "Mössbauer parameters", "of": {"nucleus": "119Sn"}, "method": {"name": "r²SCAN+rVV10", "program": "dft", "known_error": "In our tests its isomer shifts missed 27 measured ones by 0.12 mm/s on average, and its splittings were typically a quarter off, and too large for tin(II)."}, "notes": ["The parameters are for atoms at rest. Velocities are for the γ ray of 23.87 keV. The splitting has the sign of eQVzz, for the excited level's tabulated quadrupole moment Q of −132 mb (Stone, IAEA, INDC(NDS)-0833, 2021).", "The isomer shift is against CaSnO₃ or SnO₂, from the density at the nucleus by a straight line that is fitted to the measured shifts of 27 sites. How well it ranks similar crystals hasn't been tested.", "Spin–orbit coupling is left out, which can move the gradients at and beside Sn. In our tests it moved some heavy elements' by next to nothing, and Bi's in Bi₂Se₃ by over half."], "caution": "The crystal's structure or ground state is in some doubt; see the notes after the results.", "values": {"sites": {"Sn": {"isomer_shift_mm_per_s": 1.65, "quadrupole_splitting_mm_per_s": -0.31, "Vzz_1e21_V_per_m2": 3.75, "asymmetry": 0, "Vzz_axis": "along c"}}}, "structure": {"cell": {"a": 5.861, "c": 9.689}, "sites": [["Sn", "2e", 0, 0, 0], ["Si", "2b", 0.5, 0, 0.25], ["Se", "8n", 0.2544, 0.2829, 0.6296]], "relaxed_in": "r²SCAN+rVV10", "starting_structure": "a calculated one from the Alexandria database"}, "ground_state": {"method": "r²SCAN+rVV10", "program": "dft", "energy_above_hull_meV_per_atom": 33, "magnetic_order": "none"}, "notes_on_the_results": {"notes": ["By Löwdin's projections, Sn's valence shell holds 1.28 s and 2.02 p electrons, of which the p orbital along the axis of Vzz holds 0.67 electrons, and the two across it 0.67 each on average. These counts move charge from anions to cations, so they compare only between sites with like neighbours, and to about 0.03 electron. In our tests an imbalance of under 0.2 electron followed the gradient poorly. In a few test crystals an s electron was worth about +3.6 mm/s of shift, and a p electron −0.4.", "The remaining notes are on the crystal's structure and ground state.", "At its size, the gap in r²SCAN+rVV10 is typically 20 to 40% too narrow, by our tests, and can be under half the real one."]}, "run_times": {"this_property": ["r²SCAN+rVV10 single point with electric field gradients (12 atoms, 128 k-points): 22 s on 4 vCPUs (AMD EPYC).", "r²SCAN+rVV10 single point (12 atoms, 128 k-points): 35 s on 4 vCPUs (AMD EPYC).", "Together these used 3.8 vCPU-minutes."]}}